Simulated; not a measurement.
{"formula": "Tl3Cu2F7", "space_group": "I4/mmm", "property": "a calculation that gave no result", "of": {"calculation": "magnetocrystalline anisotropy", "settings": {"functional": "r2SCAN", "self-consistent": false}}, "method": {"name": "magnetocrystalline anisotropy, for the crystal as relaxed in r²SCAN+U (U = 3 eV on Cu)", "program": "dft"}, "notes": ["The remaining notes are on the crystal's structure and ground state.", "In our tests on five chlorides and bromides, the gap in r²SCAN with a U was up to 1.5 eV too narrow. We have tested no fluoride, whose gap may be several eV too narrow.", "r²SCAN+U can choose the wrong magnetic order, or give one to a crystal that really has none.", "Where Cu is beyond divalent, the gap and the moments can be false: r²SCAN with a U gave both to LaCuO₃, whose films are paramagnetic metals (Wang et al., arXiv:2504.07369, 2025)."], "structure": {"cell": {"a": 4.207, "c": 21.294}, "sites": [["Tl", "2a", 0, 0, 0], ["Tl", "4e", 0, 0, 0.1815], ["Cu", "4e", 0, 0, 0.4085], ["F", "2b", 0, 0, 0.5], ["F", "4e", 0, 0, 0.3207], ["F", "8g", 0, 0.5, 0.0926]], "relaxed_in": "r²SCAN+U (U = 3 eV on Cu)", "starting_structure": "a calculated one from the Alexandria database"}, "ground_state": {"method": "r²SCAN+U", "program": "dft", "energy_above_hull_meV_per_atom": 18, "magnetic_order": "antiferromagnetic"}, "notes_on_the_results": {"notes": ["The anisotropy is not settled, since the spins' response to spin–orbit coupling could not be solved in second variation. Self-consistent runs, which don't need that response, weren't made."]}, "run_times": {"this_calculation": ["r²SCAN single point with force-theorem magnetic anisotropy, stopped by an error (24 atoms, 32 k-points, spin-polarised): 73 s on 16 vCPUs (Intel Xeon).", "r²SCAN single point (24 atoms, 32 k-points, spin-polarised): 98 s on 4 vCPUs (Intel Xeon).", "r²SCAN single point (24 atoms, 60 k-points, spin-polarised): 45 s on 16 vCPUs (Intel Xeon).", "pymatgen, Ewald sums of magnetic dipoles: 1 s on 4 vCPUs (Intel Xeon).", "Together these used 38 vCPU-minutes."]}}